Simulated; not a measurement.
{"formula": "InSbS", "space_group": "C2/m", "property": "pair of antisites", "of": {"defect": "In and Sb on each other's sites", "ends_as": "another defect, in which an exchanged atom lies far from the site that it was given", "charge": 0}, "method": {"name": "r²SCAN+rVV10 supercell, relaxed in a fixed cell", "program": "dft", "known_error": "It wasn't checked against measurement; in our tests larger cells changed it by up to 0.52 eV, and may change it by more where the two atoms aren't neighbours or leave their sites."}, "notes": ["Two nearby atoms of unlike elements, from among In and Sb, were exchanged in a supercell of 60 atoms that repeats every 12.2 Å, and all atoms were relaxed in the fixed cell.", "Only the neutral defect was calculated, though in a crystal with a gap a charged one may cost less.", "The values leave out spin–orbit coupling.", "The remaining notes are on the crystal's structure and ground state.", "Without spin–orbit coupling, a narrow gap in r²SCAN+rVV10 of a compound of Sb, Te, Hg or Tl can be too wide as well as too narrow."], "caution": "The crystal's structure or ground state is in some doubt; see the notes after the results.", "structure": {"cell": {"a": 12.235, "b": 3.984, "c": 7.87, "beta": 112.81}, "sites": [["In", "4i", 0.176, 0, 0.1063], ["Sb", "4i", 0.1584, 0, 0.448], ["S", "4i", 0.3891, 0, 0.1122]], "relaxed_in": "r²SCAN+rVV10", "starting_structure": "a calculated one from the Alexandria database"}, "values": {"energy_to_exchange_two_nearby_atoms_eV": 1.58}, "ground_state": {"method": "r²SCAN+rVV10", "program": "dft", "energy_above_hull_meV_per_atom": 57, "magnetic_order": "none"}, "notes_on_the_results": {"notes": ["The pair is In–Sb (2.78 Å), whose exchange takes 1.58 eV.", "The exchanged Sb ends 1.4 Å and the exchanged In ends 1.6 Å from the site that it was given, so the energy is that of what the swap turns into, and not of a plain pair of antisites. The distances that shorten by 0.4 Å or more, to under 3.6 Å, are 2 Sb–Sb from 3.86 to 2.91 Å, 1 In–Sb from 4.26 to 3.07 Å and 2 In–S from 3.88 to 3.05 Å. In all, 1 Sb and 1 In move by 1.4 to 1.6 Å.", "The crystal's gap in r²SCAN+rVV10 is 1.13 eV, and the swap leaves no level deep in it, and no free electrons or holes.", "A learned potential (PET-OMat) gave DFT its first guess. It also pushed the atoms around this pair to look for other minima, and the lowest that it reached in that way led DFT to the same energy as another starting structure.", "The remaining notes are on the crystal's structure and ground state.", "The crystal lies 57 meV per atom above another structure of this formula, one from our own calculations in space group Pnma."]}, "run_times": {"this_property": ["The learned potential PET-OMat, relaxations of a supercell with an antisite pair (60 atoms, 1 defect position): 61 s on 16 vCPUs (AMD EPYC).", "r²SCAN+rVV10 relaxation in a fixed cell, 3 runs (60 atoms, 4 k-points): from 75 s (7 steps) to 2.4 min (5 steps) on 4 vCPUs, summing to 5.2 min.", "r²SCAN+rVV10 single point, 6 runs: from 7 s (6 atoms, 40 k-points) to 3.0 min (60 atoms, 4 k-points, spin-polarised) on 4 vCPUs, summing to 8.1 min.", "r²SCAN+rVV10 single point (60 atoms, 4 k-points, spin-polarised): 36 s on 16 vCPUs (Intel Xeon 6975P-C).", "r²SCAN+rVV10 single point (60 atoms, 12 k-points): 4 s on one H100 GPU.", "Together these used 79 vCPU-minutes and 4 s of an H100.", "Its runs, timed or not, include those on the perfect crystal."]}}